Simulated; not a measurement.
{"formula": "PbNi(SeO3)2", "space_group": "Cmc2_1", "property": "band gap and magnetic moments under pressure", "method": {"name": "r²SCAN+U (U = 2.4 eV on Ni), from cells of slightly less and more volume with the shape and atoms relaxed, at 0 K", "program": "dft", "known_error": "In our tests of r²SCAN on nine mostly stiff crystals without moments, the gap's dE/d ln V was on average 1.0 eV from the measured one and its dE/dP 7 meV per GPa, though a soft crystal's error per GPa can be many times that, and those tests say nothing of a magnet's slopes."}, "notes": ["The slopes leave out spin–orbit coupling, which can change them.", "The remaining notes are on the crystal's structure and ground state.", "A real form can lie above another if it is made at high pressure or temperature. DFT can also misrank two forms, as r²SCAN puts rutile above anatase, and hcp Co above bcc.", "In our tests on oxides of divalent Mn or Ni, the gap in r²SCAN with a U was mostly too narrow, by up to 1.8 eV.", "With spin–orbit coupling a gap in r²SCAN+U is usually too narrow, so it needn't be nearer the real one than the gap without.", "r²SCAN+U can choose the wrong magnetic order, or give one to a crystal that really has none."], "caution": "Some of these results are doubtful; see the notes after them.", "values": {"gap_slope_with_pressure_meV_per_GPa": null, "gap_slope_with_log_volume_eV": null, "least_direct_gap_slope_with_log_volume_eV": null, "log_moment_slope_with_log_volume": -0.01, "hydrostatic_bulk_modulus_GPa": 64.0}, "structure": {"cell": {"a": 5.479, "b": 9.211, "c": 11.519}, "sites": [["Pb", "4a", 0, 0.1727, 0], ["Ni", "4a", 0, 0.1665, 0.3164], ["Se", "4a", 0, 0.1693, 0.6607], ["Se", "4a", 0, 0.4864, 0.853], ["O", "4a", 0, 0.0633, 0.7814], ["O", "4a", 0, 0.35, 0.4208], ["O", "8b", 0.2286, 0.3962, 0.9266], ["O", "8b", 0.2477, 0.2791, 0.6849]], "relaxed_in": "r²SCAN+U (U = 2.4 eV on Ni)", "starting_structure": "a measured one from the Crystallography Open Database"}, "ground_state": {"method": "r²SCAN+U", "program": "dft", "energy_above_hull_meV_per_atom": 6, "band_gap_eV": 3.84, "band_gap_with_spin_orbit_eV": 3.59, "magnetic_order": "antiferromagnetic"}, "notes_on_the_results": {"notes": ["With 2% less and more volume (steps of 0.02 in ln V), and the shape and atoms relaxed, in the same magnetic order, the pressure changes by +1.36 and −1.21 GPa, which is a bulk modulus of 64.0 GPa. Each 1% of volume changes a by 0.15%, b by 0.25% and c by 0.60%.", "The r²SCAN+U gap changes by +14 meV when squeezed and by −25 meV when stretched. Those make no single slope. The squeezed side alone gives a dE/d ln V of −0.70 eV and the stretched side −1.24, and neither counts as a result.", "The least direct gap changes by 0 meV when squeezed and by −16 meV when stretched. Those make no single slope. The squeezed side alone gives a dE/d ln V of 0.00 eV and the stretched side −0.80, and neither counts as a result.", "The integral of the spin density's size, which is 0.20 μB per atom, changes by +0.03% when squeezed and by −0.03% when stretched, so d ln m/d ln V is −0.01.", "The remaining notes are on the crystal's structure and ground state.", "The crystal lies 6 meV per atom above another structure of this formula, a measured one (COD 4342415) in space group Pnma.", "The ground state's band edges weren't searched for again with spin–orbit coupling, so its gap with that may be too wide."]}, "run_times": {"this_property": ["r²SCAN+U relaxation in a fixed cell, 7 runs (40 atoms, 64 k-points, spin-polarised): from 1.8 min (3 steps) to 4.8 min (7 steps) on 16 vCPUs (AMD EPYC), summing to 23 min.", "r²SCAN+U single point with band energies, 3 runs (40 atoms, 64 k-points, spin-polarised): from 90 s (bands at 34 k-points) to 2.8 min (bands at 73 k-points) on 16 vCPUs (AMD EPYC), summing to 5.8 min.", "Together these used 7.6 vCPU-hours."]}}